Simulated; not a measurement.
{"step": "Mo(PF3)6* → Mo(PF3)5* + PF3*", "face": "Mo₃Si(110)", "about": "Part of a network of reactions for the thermal atomic layer deposition of Mo3Si on itself. The slab was cut from the crystal at rev-vdW-DF2's lattice (a = 4.891 Å), and is 6.7 Å thick, with its lowest 44% of atoms held and Si outermost. In rev-vdW-DF2 it had the lowest surface energy of 15 endings of 5 low-index faces that aren't polar, each in its smallest cell, at chemical potentials midway between those of the film's equilibria with its two neighbouring solids. In rev-vdW-DF2's tests of this slab with Cl, CO and an adatom, a finer k-mesh than the energies' moved an energy of adsorption by up to 0.008 eV (0.5%), a wider cell (where the site was the same) by 0.005 eV (0.3%), and more held layers by 0.05 eV (3.1%), where the percentages are of those energies' mean size.", "method": "Plane-wave PAW DFT in our DFT code. rev-vdW-DF2 made the structures and vibrations, from starts that learned potentials proposed, and r²SCAN+rVV10, optB88-vdW and RPBE are single points on those structures. optB88-vdW is close kin to rev-vdW-DF2, so their agreement shows little, and RPBE has no dispersion, so it binds large fragments too weakly. A star marks what is adsorbed. Each fragment is alone in its cell on a clean face, where a film that grows is crowded and rough. Energies are electronic, with no zero-point energy unless they say so. The slab is Mo72Si36, with its lowest 48 atoms held, in a cell of 2.03 nm² by 27.5 Å, with a dipole correction. Its k-mesh is 2×2 shifted for structures and 2×2 shifted for energies, which are extrapolated from a Gaussian smearing of 0.2 eV. Each energy had a search for lower electronic states. rev-vdW-DF2's also tested for a magnet, and the other methods have spin only where it found one. Wavenumbers are with the slab held still, so by the reduced mass the stretch of a bond to one of its atoms is too low, by up to about half where that atom is much the lighter. Reactants and products are each at their lowest found, and apart, from runs that aren't among those timed here. For a metal complex that any cycle doses, a whole silane, H2, O2, O3 and N2O, that is only among the forms in which it lands from the gas. Free molecules and solids were relaxed in rev-vdW-DF2 too, in cells and meshes of their own, and each method has one cutoff for them and the slab. Atoms count as bonded within 1.22 times the sum of their covalent radii plus 0.1 Å, and hollows of different stacking aren't told apart.", "search": "The learned potential PET-MAD began 18 scans and 40 guesses with the bonds half made, and refined the lowest, which it also tried at 24 other places. Another learned potential climbed from 32 copies of the lowest tops. DFT tried 4 of the lowest paths, and a lower one may exist. Moves between sites and conformers are taken to be faster than the step. One calculator jumped between all these structures, which is the likely cause of any warning on its trajectory's energy.", "known_errors": ["Against 15 barriers of small molecules on Ru, Rh, Ir and NiAl, derived from measurements (three are those of functionals that match molecular beams, one of them RPBE), the mean absolute error was 0.41 eV (46% of the mean size) in rev-vdW-DF2, 0.50 (55%) in r²SCAN+rVV10, 0.35 (39%) in optB88-vdW and 0.16 (18%) in RPBE. On average rev-vdW-DF2 put the 7 from the gas 0.56 eV (77%) too low, the 5 splittings on the surface 0.29 eV (31%) too low and the 3 recombinations 0.28 eV (22%) too high. In rev-vdW-DF2, 29 differences between them of over 0.2 eV (0.87 on average) were 58% off, and 86% had the right sign. So rev-vdW-DF2 missed our pass mark (0.2 eV and 25%, with differences under 50% off and 85% right in sign). RPBE met it. Trends between faces are barely tested. No measured case had a halogen, a precursor or a large ligand, or was on Mo or a silicide.", "In all 26 whole reactions that were checked against tabulated enthalpies (of metal halides, carbonyls and RuO₄), all four methods put the way from the gaseous precursor to the film too far uphill, by a mean 1.6 to 1.9 eV a molecule (47% to 57% of the mean size). Their spread doesn't show this error, and how it's shared among the steps is unknown.", "A random 162 steps were searched again on PET-MAD alone, about three times as hard and from another seed. In rev-vdW-DF2 its top was over 0.1 eV lower (about 14% of a typical barrier) in 24, and that much higher in 11. Only 10 of the lower ones were converged saddles that lead to the products, and those were at most 0.5 eV lower.", "As a test of the program alone, VASP made r²SCAN+rVV10 single points on the same structures for 1099 steps of smaller fragments without spin. Its barriers differed from our DFT code's by a mean 0.004 eV (0.6% of their mean size), and by at most 0.03."], "outcome": "The top is a saddle that was converged on DFT's forces, with a negative curvature along its mode. DFT relaxations from its two sides gave the structures before and after it. Those could stop at 0.05 eV/Å, so either may be a shelf and no true minimum.", "top_above_the_reactants_eV": {"rev-vdW-DF2": 1.34, "r²SCAN+rVV10": 1.45, "optB88-vdW": 1.25, "RPBE": 1.54, "range": "0.29 eV, 21% of their mean size (0.20 eV without RPBE)"}, "top_above_the_free_molecule_eV": {"rev-vdW-DF2": 0.86, "r²SCAN+rVV10": 0.8, "optB88-vdW": 0.55, "RPBE": 1.9, "range": "1.35 eV, 131% of their mean size (0.31 eV without RPBE)", "signs": "agree"}, "reaction_energy_eV": {"rev-vdW-DF2": -1.04, "r²SCAN+rVV10": -1.19, "optB88-vdW": -0.98, "RPBE": 0.46, "range": "1.65 eV, 180% of their mean size (0.21 eV without RPBE)", "signs": "differ, but only by RPBE's"}, "rates": {"about": "By transition-state theory, at kT/h over the highest in free energy of the top and the two sides, with no tunnelling, diffusion or count of equivalent paths. Where two fragments meet, a constant is per site, and is to be multiplied by both coverages. The adsorbate's atoms vibrate harmonically on a rigid slab, with imaginary modes and those under 50 cm⁻¹ raised to that, which understates the entropy of what is loosely bound.", "°C": [200, 300, 400], "forward": {"rev-vdW-DF2_zero_point_change_to_the_top_eV": -0.05, "rev-vdW-DF2_prefactor_over_the_top_at_300_°C_per_s": "1.6e+13", "log10_rate_constant_per_s": {"rev-vdW-DF2": [-0.6, 1.9, 3.6], "r²SCAN+rVV10": [-1.7, 0.9, 2.8], "optB88-vdW": [0.4, 2.7, 4.3], "RPBE": [-2.7, 0.1, 2.1], "range": [3.1, 2.6, 2.2], "range_without_RPBE": [2.1, 1.8, 1.5]}}, "backward": {"rev-vdW-DF2_zero_point_change_to_the_top_eV": -0.01, "rev-vdW-DF2_prefactor_over_the_top_at_300_°C_per_s": "3.4e+14", "log10_rate_constant_per_s": {"rev-vdW-DF2": [-10.7, -6.3, -3.1], "r²SCAN+rVV10": [-13.4, -8.5, -5.1], "optB88-vdW": [-9.2, -5.0, -2.1], "RPBE": [3.0, 5.1, 6.5], "range": [16.4, 13.6, 11.6], "range_without_RPBE": [4.2, 3.5, 3.0]}}, "from_the_gas": {"about": "Of an ideal gas that is trapped at every collision, and then either leaves or takes this step, on 15 sites a nm².", "collisions_per_site_and_s_at_10_Pa": [3200.0, 2900.0, 2700.0], "log10_chance_per_collision": {"rev-vdW-DF2": [-13.9, -12.1, -10.8], "r²SCAN+rVV10": [-13.3, -11.6, -10.4], "optB88-vdW": [-10.6, -9.4, -8.5], "RPBE": [-25.0, -21.3, -18.7], "range": [14.4, 11.9, 10.2], "range_without_RPBE": [3.3, 2.7, 2.3]}}}, "in_rev-vdW-DF2": {"apart": {"Mo(PF3)6*": "no bond to the slab", "Mo(PF3)5*": "Mo to 1 Si; F to 1 Mo; P to 1 Mo", "PF3*": "P to 1 Mo"}, "along_the_path": {"before": {"eV_against_the_top_on_the_structures_mesh": -1.33, "parting_Mo1–P15_Å": 2.38, "bonded": "no bond to the slab"}, "top": {"eV_against_the_top_on_the_structures_mesh": 0.0, "parting_Mo1–P15_Å": 3.81, "bonded": "no bond to the slab"}, "after": {"eV_against_the_top_on_the_structures_mesh": -2.3, "parting_Mo1–P15_Å": 6.95, "bonded": "Mo to 1 Si; F to 1 Mo; P to 1 Mo"}}, "at_the_top": {"bonds_to_the_slab_Å": "none, and the nearest contact is 3.07 Å", "own_bonds_Å": {"Mo1–P3": 2.37, "F2–P3": 1.59, "P3–F4": 1.57, "P3–F5": 1.57, "Mo1–P7": 2.35, "F6–P7": 1.58, "P7–F8": 1.6, "P7–F9": 1.58, "Mo1–P11": 2.37, "F10–P11": 1.59, "P11–F12": 1.57, "P11–F13": 1.57, "F14–P15": 1.59, "P15–F16": 1.59, "P15–F17": 1.59, "Mo1–P19": 2.25, "F18–P19": 1.59, "P19–F20": 1.58, "P19–F21": 1.58, "Mo1–P23": 2.35, "F22–P23": 1.58, "P23–F24": 1.58, "P23–F25": 1.6}, "bader_charge_e": -0.27, "bader_charges_e": {"Mo1": 0.62, "F2": -0.8, "P3": 2.24, "F4": -0.79, "F5": -0.79, "F6": -0.79, "P7": 2.2, "F8": -0.82, "F9": -0.81, "F10": -0.8, "P11": 2.24, "F12": -0.79, "F13": -0.79, "F14": -0.79, "P15": 2.34, "F16": -0.8, "F17": -0.8, "F18": -0.79, "P19": 2.22, "F20": -0.79, "F21": -0.79, "F22": -0.81, "P23": 2.2, "F24": -0.79, "F25": -0.82}, "work_function_eV": {"clean": 4.7, "with_it": 5.08}, "largest_move_of_a_slab_atom_Å": 0.02, "wavenumbers_cm-1": "30i 9 11 15 20 23 24 29 38 41 44 52 56 57 60 66 72 75 79 84 85 90 99 102 166 167 168 188 194 198 199 207 209 217 221 223 308 310 318 321 332 337 346 346 356 361 362 370 386 388 400 449 467 469 480 488 511 744 749 772 782 790 794 797 804 806 807 808 812 819 826 836 852 857 886", "structure_Å": "Mo1 0.00 0.00 4.46; F2 1.51 3.08 4.60; P3 0.68 2.03 5.47; F4 -0.41 3.04 5.99; F5 1.59 2.04 6.76; F6 -2.65 2.13 4.43; P7 -1.75 1.23 3.49; F8 -1.42 2.38 2.42; F9 -2.93 0.54 2.70; F10 3.04 -1.59 4.62; P11 1.74 -1.25 5.47; F12 1.45 -2.71 5.98; F13 2.47 -0.72 6.77; F14 3.82 1.25 4.67; P15 3.40 1.10 3.14; F16 4.66 0.26 2.68; F17 3.89 2.53 2.67; F18 -2.86 -0.89 5.90; P19 -1.37 -0.44 6.19; F20 -1.02 -1.58 7.23; F21 -1.71 0.68 7.25; F22 -2.07 -2.15 2.71; P23 -0.70 -2.03 3.49; F24 -0.92 -3.28 4.43; F25 0.23 -2.77 2.42"}}, "notes": ["Mo(PF3)6* is taken as it lands from the gas, with no full bond from its Mo to the slab. A form with one may be much lower, and may be the one in which it lands on another face.", "Whatever has over nine atoms other than H is in a wider cell than the rest. Each energy is taken against its own cell's clean slab.", "In RPBE the reactant lies above the free molecule at this structure, so that method's rates here mean little."], "notes_on_the_results": {"doubts": ["Mo(PF3)5* has a ligand that touches its Mo only by another atom than the usual P, which is 3.55 Å away."]}, "run_times": ["a search for a fragment's poses with the learned potential PET-MAD (133 atoms): 1,623 s on 16 vCPUs (AMD EPYC).", "a search for a step's saddles with the learned potential PET-MAD (133 atoms): 2,822 s on 16 vCPUs (AMD EPYC).", "rev-vdW-DF2 search for a saddle and its ends in our DFT code, with the learned potential PET-MAD choosing the steps, 2 runs (133 atoms): 1,542 to 7,976 s each on 16 vCPUs (AMD EPYC).", "rev-vdW-DF2 relaxation of a slab in our DFT code (108 atoms): 55 s on 16 vCPUs (AMD EPYC).", "rev-vdW-DF2 single point on a slab in our DFT code, with a search for lower electronic states, 3 runs (108 to 133 atoms): 47 to 355 s each on 16 vCPUs (AMD EPYC).", "r²SCAN+rVV10 single point on a slab in our DFT code, with a search for lower electronic states, 2 runs (108 to 133 atoms): 133 to 460 s each on 16 vCPUs (AMD EPYC, Intel Xeon).", "optB88-vdW single point on a slab in our DFT code, with a search for lower electronic states, 2 runs (108 to 133 atoms): 56 to 69 s each on 16 vCPUs (AMD EPYC).", "RPBE single point on a slab in our DFT code, with a search for lower electronic states, 2 runs (108 to 133 atoms): 42 to 62 s each on 16 vCPUs (AMD EPYC).", "searches for saddles and their ends with a learned potential, and not DFT (133 atoms): 50 s on one shared H100.", "rev-vdW-DF2 force constants of an adsorbate by finite differences in our DFT code, 5 runs (133 atoms): 937 to 2,413 s each on 16 vCPUs (AMD EPYC, Intel Xeon)."]}